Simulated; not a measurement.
{"formula": "Ca3CuAg3", "space_group": "C2/m", "property": "orbital make-up of the electronic states", "method": {"name": "r²SCAN, with Löwdin's projections of the states", "program": "our DFT code", "known_error": "In our tests on 61 crystals, our DFT code and VASP agreed within 0.05 eV on a centre and 1 point on a share nine times in ten, but another choice of orbitals often changes a share by 10 to 60% of itself, and typically moves a centre by 0.1 eV, or by 0.3 for an early metal's d and 0.7 for a metal's p."}, "notes": ["Our DFT code projects the states on free atoms' orbitals, made orthogonal by Löwdin's method, and our own script averages over energy, so counts and shares are approximate.", "A shell's centre is the mean energy of the middle 80% of its filled states, over all its element's atoms, and its marks are the means around their 10% and 90% points. Its count includes its share of the bonds, so a formally empty shell has one too.", "Energies are from the Fermi level, and states are counted down to −12 eV. A shell may have gaps between its marks, so its centre is a mean and needn't be a level. Weight in a distant band can pull a mark far out, and the centre too.", "Densities of states are of both spins, and are converged to about 5%, except beside narrow peaks and in dips. Those at the Fermi level are averaged over about 0.1 eV, so beside a steep edge they take in its tail.", "The empty d shell of Ca is projected on for the shares, and not for the counts.", "The d shell of Ca is wide enough to take in part of the neighbours' states, so its weight at the Fermi level can be too high."], "caution": "Some of these results are doubtful; see the notes after them.", "structure": {"cell": {"a": 10.875, "b": 4.287, "c": 15.385, "beta": 108.66}, "sites": [["Ca", "4i", 0.0343, 0, 0.3899], ["Ca", "4i", 0.1047, 0, 0.9203], ["Ca", "4i", 0.2484, 0, 0.2395], ["Cu", "4i", 0.2636, 0, 0.6102], ["Ag", "4i", 0.3591, 0, 0.4607], ["Ag", "4i", 0.3904, 0, 0.9211], ["Ag", "4i", 0.462, 0, 0.7618]], "relaxed_in": "r²SCAN", "starting_structure": "a calculated one from the Alexandria database"}, "values": {"filled_shells": {"Cu 3d": {"electrons_per_atom": 9.9, "centre_eV": -2.68, "lower_mark_eV": -3.6, "upper_mark_eV": -2.3}, "Ag 4d": {"electrons_per_atom": 9.9, "centre_eV": -5.17, "lower_mark_eV": -5.7, "upper_mark_eV": -4.4}}, "states_at_the_fermi_level_per_eV_per_atom": 0.48, "mean_states_per_eV_per_atom_in_ranges_from_the_fermi_level": {"−1.5 to 0 eV": 0.34, "−0.3 to 0 eV": 0.42, "0 to 0.3 eV": 0.47, "0 to 1.5 eV": 0.66}, "shares_at_the_fermi_level_percent": {"Ca 3d": 44, "Ag 4d": 3, "Cu 3d": 2, "the rest": 52}, "states_at_the_fermi_level_per_eV_per_atom_of_its_element": {"Ca 3d": 0.49, "Cu 3d": 0.06, "Ag 4d": 0.03}}, "ground_state": {"method": "r²SCAN", "program": "our DFT code", "energy_above_hull_meV_per_atom": 32, "magnetic_order": "none"}, "notes_on_the_results": {"notes": ["Within 1.5 eV of the Fermi level the density of states, per eV and atom and averaged over about 0.1 eV, is highest (0.82) at +1.30 eV. Within 1.5 eV of the Fermi level it is lowest (0.25) at −1.25 eV.", "The rest of the states lies in shells that aren't named, such as most elements' outer s, or in no orbital, as between the atoms. At the Fermi level it is so large that the named shells are a poor description. Most metals' empty p shells aren't projected on, so their neighbours' counts and shares take in part of that weight."]}, "run_times": {"this_property": ["Our DFT code, r²SCAN single point with density of states, 2 runs (14 atoms, 9×9×9 k-mesh, 17×17×17 k-mesh for the density of states): 4.3 to 4.6 min each on 16 vCPUs (AMD EPYC).", "Of these, the runs added for the analysis of the shells (methods run: r²SCAN) used 73 vCPU-minutes.", "Of these, the runs added for the analysis of the Fermi level (methods run: r²SCAN) used 69 vCPU-minutes.", "A calculation may also rest on runs that weren't added for it."]}}